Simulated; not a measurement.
{"formula": "Hf2Rh2Ag", "space_group": "P4/mbm", "property": "optical response and colour of a metal", "method": {"name": "r²SCAN", "program": "dft", "known_error": "In our tests on 21 metals, its reflectance near 633 nm missed the measured one by 4 percentage points in the median, but by 19 to 28 in copper, TiN and AuAl₂, and in an earlier test by 38 in VN."}, "notes": ["The spectrum is that of independent particles, without local fields or spin–orbit coupling. The free electrons' damping isn't calculated, but taken as 0.1 eV. The transitions between bands are smeared by 0.1 eV, and their lifetimes, which would smooth peaks and dips, are left out.", "A reflectance is a flat surface's at normal incidence, and the colour is that of its mirror reflection in daylight. They and ε are means over polarisations. The film is free-standing and has that mean ε, and the sunlight is AM1.5G. The sphere is far smaller than the wavelength, and a value for a range is a mean over photon energy. The dip is the lowest clear local minimum from 390 to 750 nm, and its place is only rough.", "r²SCAN puts the filled d bands of Ag too high, so any transitions from them begin too low, in a true metal by some tenths of an eV.", "The lowest plasmon is taken as the first energy at which ε₁ rises through zero with an ε₂ under 2, or under 5 if that zero is sharp. The strongest peak of energy loss can lie far higher. Over 8 eV ε₁ often grazes zero, so the plasmon can be many eV wide, and another zero could have counted. Its energy hasn't been tested against measurement."], "structure": {"cell": {"a": 7.536, "c": 3.138}, "sites": [["Hf", "4g", 0.1603, 0.6603, 0], ["Rh", "4h", 0.3628, 0.8628, 0.5], ["Ag", "2b", 0, 0, 0.5]], "relaxed_in": "r²SCAN", "starting_structure": "a calculated one from the Alexandria database"}, "values": {"unscreened_plasma_energy_of_free_electrons_eV": 3.73, "least_unscreened_plasma_energy_over_polarisations_eV": 3.18, "polarisation_of_plasmon_and_onset": "across c", "lowest_plasmon_eV": 12.2, "interband_onset_eV": null, "reflectance_percent": {"450 nm": 41, "550 nm": 46, "633 nm": 48, "650 nm": 49}, "permittivity_at_633_nm": {"ε1": 1.2, "ε2": 15}, "dip_in_reflectance": {"wavelength_nm": 440, "reflectance_percent": 41}, "interband_ε2": {"0.5 eV": 80, "0.75 eV": 48, "1 eV": 35, "1.25 eV": 23, "1.5 eV": 17, "2 eV": 15, "3 eV": 14, "5 eV": 11}, "colour_CIELAB": {"L*": 74, "a*": 0, "b*": 5, "C*": 5}, "sunlight_absorbed_by_an_opaque_piece_percent": 44, "daylight_through_a_10_nm_film_percent": 30, "width_of_hyperbolic_range_eV": 0.0, "absorption_of_a_small_sphere_in_water_um2_per_um3": {"400 to 700 nm": 16, "700 to 1350 nm": 6.7}, "mean_interband_ε2_from_800_to_2500_nm": 38}, "ground_state": {"method": "r²SCAN", "program": "dft", "energy_above_hull_meV_per_atom": 111, "magnetic_order": "none"}, "notes_on_the_results": {"notes": ["The free electrons' plasma energy is 3.73 eV (4.0 across c and 3.2 along c). The plasmon is given for light polarised across c, where the crystal conducts best. That polarisation's ε₁ first rises through zero at 1.83 eV, but with an ε₂ of 15 that is too damped to count as a plasmon. The lowest zero that is sharp, or has little loss, is the plasmon at 12.20 eV.", "For light polarised across c, the ε₂ of the transitions between bands is already over 1 at 0.3 eV, the lowest energy that is looked at, so no onset is given. A clear window, in which it stays under 1 just above the plasmon, is looked for only where the plasmon lies under 5 eV.", "The absorption of a small sphere of it in water has no strong, clear peak between 0.5 and 5 eV, but rises to 44 μm² per μm³ by 5 eV. The sphere's plasmon needs ε₁ near −3.5 and a small ε₂.", "From 3.27 eV to 4.51 eV, ε₁ is negative for one polarisation and positive for another, and that is the widest of several such stretches. But to count as hyperbolic it has to be larger in size than ε₂ in both, and no such range is 0.05 eV wide. Within that stretch it comes nearest at 4.14 eV, where ε is 2.7 + 12i across c and −2.8 + 12i along c."]}, "run_times": {"this_property": ["r²SCAN single point with independent-particle optics (10 atoms, 350 k-points, 175-point k-mesh for the optics, 199 bands, k·p interpolation between the k-points): 2.8 min on 4 vCPUs (Intel Xeon)."]}}